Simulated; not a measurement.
{"formula": "Fe4Ni15Ru", "space_group": "P4/mmm", "property": "electric field gradients and quadrupole couplings", "method": {"name": "r²SCAN", "program": "our DFT code", "known_error": "In our tests on 74 crystals, none a known magnet or with a U, 83 quadrupole couplings lay typically 10% from the measured ones, but small ones can be far off, and in four salts with nearly degenerate d orbitals Fe's Mössbauer splittings were mostly 1.6 to 3 times too large."}, "notes": ["The gradients are for atoms at rest. Vzz is the tensor's principal value of largest size. A coupling is the size of eQVzz/h, for the isotope's tabulated quadrupole moment Q (Stone, IAEA, INDC(NDS)-0833, 2021). A site's number counts its element's sites in the structure's order.", "The gradients are those of the magnetic state, whose order, uneven filling of the orbitals or slight distortion can give a site a gradient or an asymmetry that the structure's symmetry forbids. Where it makes a site's atoms differ, the largest is given. An NQR line leaves out the hyperfine field of that order, which would split it.", "The remaining notes are on the crystal's structure and ground state.", "r²SCAN puts the magnetic metals Cr, Fe and Co too low in energy beside many of their compounds, so one that has been made can seem unstable, most of all where that element is among its competing phases.", "r²SCAN can give a metal moments that are too large, or that the real one lacks, and can choose the wrong order."], "caution": "Some of these results are doubtful; see the notes after them.", "values": {"sites": {"Fe1": {"Vzz_1e21_V_per_m2": -0.35, "asymmetry": 0.0}, "Fe2": {"Vzz_1e21_V_per_m2": -0.1, "asymmetry": 0.0}, "Ni1": {"Vzz_1e21_V_per_m2": 1.63, "asymmetry": 0.0, "Vzz_axis": "along c", "isotope": "61Ni", "quadrupole_coupling_size_MHz": 6.4, "highest_NQR_line_MHz": 3.2}, "Ni2": {"Vzz_1e21_V_per_m2": 0.97, "asymmetry": 0.36, "Vzz_axis": "at right angles to c", "isotope": "61Ni", "quadrupole_coupling_size_MHz": 3.81, "highest_NQR_line_MHz": 1.95}, "Ni3": {"Vzz_1e21_V_per_m2": 1.08, "asymmetry": 0.0, "Vzz_axis": "along c", "isotope": "61Ni", "quadrupole_coupling_size_MHz": 4.23, "highest_NQR_line_MHz": 2.12}, "Ni4": {"Vzz_1e21_V_per_m2": 0.92, "asymmetry": 0.0, "Vzz_axis": "along c", "isotope": "61Ni", "quadrupole_coupling_size_MHz": 3.59, "highest_NQR_line_MHz": 1.79}, "Ni5": {"Vzz_1e21_V_per_m2": 1.34, "asymmetry": 0.44, "Vzz_axis": "at right angles to c", "isotope": "61Ni", "quadrupole_coupling_size_MHz": 5.25, "highest_NQR_line_MHz": 2.71}, "Ni6": {"Vzz_1e21_V_per_m2": 1.0, "asymmetry": 0.35, "Vzz_axis": "at right angles to c", "isotope": "61Ni", "quadrupole_coupling_size_MHz": 3.92, "highest_NQR_line_MHz": 2.0}, "Ru": {"Vzz_1e21_V_per_m2": 0.47, "asymmetry": 0.0, "isotope": "101Ru", "quadrupole_coupling_size_MHz": 5.24, "highest_NQR_line_MHz": 1.57}}}, "structure": {"cell": {"a": 3.532, "c": 17.641}, "sites": [["Fe", "2g", 0, 0, 0.2033], ["Fe", "2g", 0, 0, 0.401], ["Ni", "1c", 0.5, 0.5, 0], ["Ni", "2e", 0, 0.5, 0.5], ["Ni", "2h", 0.5, 0.5, 0.2026], ["Ni", "2h", 0.5, 0.5, 0.4009], ["Ni", "4i", 0, 0.5, 0.1037], ["Ni", "4i", 0, 0.5, 0.3019], ["Ru", "1a", 0, 0, 0]], "relaxed_in": "r²SCAN", "starting_structure": "a calculated one from the Alexandria database"}, "ground_state": {"method": "r²SCAN", "program": "our DFT code", "energy_above_hull_meV_per_atom": 22, "magnetic_order": "ferromagnetic"}, "notes_on_the_results": {"notes": ["By Löwdin's projections, Ni1's d orbitals hold 8.75 electrons, and dxy + dx²−y² − (dxz + dyz)/2 − dz² is −0.03, with z along the axis of Vzz; Ni3's d orbitals hold 8.81 electrons, and dxy + dx²−y² − (dxz + dyz)/2 − dz² is +0.03, with z along the axis of Vzz; Ni5's d orbitals hold 8.78 electrons, and dxy + dx²−y² − (dxz + dyz)/2 − dz² is +0.01, with z along the axis of Vzz. These counts move charge from anions to cations, so they compare only between sites with like neighbours, and to about 0.03 electron. A positive imbalance makes Vzz more positive, but uneven p orbitals, which aren't counted, often outweigh it.", "The gradient at Ni1, Ni2, Ni3, Ni4, Ni5 and Ni6 is less sure than the known error says. In our repeats of gradients over 0.3 × 10²¹ V/m² that passed our other checks, our DFT code's and VASP's sizes differed by over a quarter at 17 of 48 sites of Ni and 12 of 44 of Ir, against 4% of all others.", "At Fe1, Fe2 and Ru, a coarser mesh of k-points may change the gradient by up to a quarter, or by 0.04 × 10²¹ V/m² where it is small.", "The remaining notes are on the crystal's structure and ground state.", "The ground state leaves out spin–orbit coupling, which is strong on Ru, and can change or remove the moments, and with them the order and any gap."]}, "run_times": {"this_property": ["Our DFT code, r²SCAN single point with electric field gradients, 2 runs (20 atoms, spin-polarised): 82 s (392 k-points) and 3.5 min (900 k-points) on 16 vCPUs (Intel Xeon).", "Our DFT code, r²SCAN single point (20 atoms, 1,014 k-points, spin-polarised): 96 s on 16 vCPUs (AMD EPYC).", "Together these used 1.7 vCPU-hours."]}}